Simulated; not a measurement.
{"formula": "SrAl2Sn2", "space_group": "I4/mmm", "property": "optical response and colour of a metal", "method": {"name": "r²SCAN", "program": "dft", "known_error": "In our tests on 21 metals, its reflectance near 633 nm missed the measured one by 4 percentage points in the median, but by 19 to 28 in copper, TiN and AuAl₂, and in an earlier test by 38 in VN."}, "notes": ["The spectrum is that of independent particles, without local fields or spin–orbit coupling. The free electrons' damping isn't calculated, but taken as 0.1 eV. The transitions between bands are smeared by 0.1 eV, and their lifetimes, which would smooth peaks and dips, are left out.", "A reflectance is a flat surface's at normal incidence, and the colour is that of its mirror reflection in daylight. They and ε are means over polarisations. The film is free-standing and has that mean ε, and the sunlight is AM1.5G. The sphere is far smaller than the wavelength, and a value for a range is a mean over photon energy. The dip is the lowest clear local minimum from 390 to 750 nm, and its place is only rough.", "The lowest plasmon is taken as the first energy at which ε₁ rises through zero with an ε₂ under 2, or under 5 if that zero is sharp. The strongest peak of energy loss can lie far higher. Over 8 eV ε₁ often grazes zero, so the plasmon can be many eV wide, and another zero could have counted. Its energy hasn't been tested against measurement."], "caution": "The crystal's structure or ground state is in some doubt; see the notes after the results.", "structure": {"cell": {"a": 5.031, "c": 10.449}, "sites": [["Sr", "2a", 0, 0, 0], ["Al", "4e", 0, 0, 0.3765], ["Sn", "4d", 0, 0.5, 0.25]], "relaxed_in": "r²SCAN", "starting_structure": "a calculated one from the Alexandria database"}, "values": {"unscreened_plasma_energy_of_free_electrons_eV": 6.47, "least_unscreened_plasma_energy_over_polarisations_eV": 2.34, "polarisation_of_plasmon_and_onset": "across c", "lowest_plasmon_eV": 12.45, "interband_onset_eV": null, "reflectance_percent": {"450 nm": 61, "550 nm": 59, "633 nm": 53, "650 nm": 53}, "permittivity_at_633_nm": {"ε1": 9.9, "ε2": 21}, "dip_in_reflectance": {"wavelength_nm": 740, "reflectance_percent": 49}, "interband_ε2": {"0.5 eV": 33, "0.75 eV": 12, "1 eV": 6.4, "1.25 eV": 5.8, "1.5 eV": 5.6, "2 eV": 22, "3 eV": 23, "5 eV": 4.1}, "colour_CIELAB": {"L*": 81, "a*": -3, "b*": -4, "C*": 5}, "sunlight_absorbed_by_an_opaque_piece_percent": 36, "daylight_through_a_10_nm_film_percent": 16, "width_of_hyperbolic_range_eV": 0.85, "absorption_of_a_small_sphere_in_water_um2_per_um3": {"400 to 700 nm": 9.7, "700 to 1350 nm": 4.4}, "mean_interband_ε2_from_800_to_2500_nm": 10}, "ground_state": {"method": "r²SCAN", "program": "dft", "energy_above_hull_meV_per_atom": 93, "magnetic_order": "none"}, "notes_on_the_results": {"notes": ["The free electrons' plasma energy is 6.47 eV (7.7 across c and 2.3 along c). The plasmon is given for light polarised across c, where the crystal conducts best. That polarisation's ε₁ first rises through zero at 1.89 eV, but with an ε₂ of 19 that is too damped to count as a plasmon. The lowest zero that is sharp, or has little loss, is the plasmon at 12.45 eV.", "Up to 8 eV, the mean ε₂ of the transitions between bands has a local peak of 28 at 2.3 eV. For light polarised across c, the ε₂ of the transitions between bands is already over 1 at 0.3 eV, the lowest energy that is looked at, so no onset is given. A clear window, in which it stays under 1 just above the plasmon, is looked for only where the plasmon lies under 5 eV.", "Between 0.5 and 5 eV, a small sphere of it in water absorbs with its most prominent peak at 1.60 eV, where its cross-section for each volume is 12 μm² per μm³ and ε is −5.0 + 9.5i for the polarisation that absorbs most. By 5 eV that cross-section has risen further, to 92. The sphere's plasmon needs ε₁ near −3.5 and a small ε₂.", "From 0.69 eV to 1.54 eV the crystal is hyperbolic: ε₁ is negative for one polarisation and positive for another, and in both larger in size than ε₂. The loss matters least at 0.91 eV, where ε is −69 + 18i across c and 12 + 3.0i along c. Its lower end is set by the positive ε₁, and just beyond it ε is 4.6 + 5.0i along c. Its upper end is set by the negative ε₁, and just beyond it ε is −8.4 + 8.5i across c.", "The remaining notes are on the crystal's structure and ground state.", "Another structure of this formula, one built by analogy with a form of SrAl₂Ge₂, in space group P-3m1, lies 47 meV per atom below the crystal."]}, "run_times": {"this_property": ["r²SCAN single point with independent-particle optics (5 atoms, 432 k-points, 66 bands, k·p interpolation between the k-points): 55 s on 4 vCPUs (Intel Xeon)."]}}